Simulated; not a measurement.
{"formula": "Sr2MgTeO6", "space_group": "C2/m", "property": "phonon spectrum", "method": {"name": "harmonic phonons by finite displacements in r²SCAN", "program": "Our DFT code for the forces and phonopy 4.13 for the interpolation, with our own scripts for the force constants and sums", "known_error": "In our tests of r²SCAN, 11 of 136 crystals with a measured structure had an imaginary mode, and in 7 crystals whose lowest mode was at 20i to 73i cm⁻¹, VASP's lay within 9 cm⁻¹ of it."}, "notes": ["The LO–TO splitting is from Born charges and ε∞ found by perturbation theory in our DFT code with r²SCAN.", "The optical frequencies at Γ are without the shift of the longitudinal modes.", "The zone's boundary is listed only where a wave doubles the cell.", "A negative frequency is an imaginary one.", "Wavevectors q are in the reciprocal axes of the conventional cell.", "The values leave out spin–orbit coupling.", "The remaining notes are on the crystal's structure and ground state.", "The gap in r²SCAN is typically 20 to 30% too narrow, by our tests."], "caution": "Some of these results are doubtful; see the notes after them.", "structure": {"cell": {"a": 9.694, "b": 5.596, "c": 5.63, "beta": 125.43}, "sites": [["Sr", "4i", 0.2499, 0, 0.7481], ["Mg", "2a", 0, 0, 0], ["Te", "2d", 0, 0.5, 0.5], ["O", "4i", 0.2594, 0, 0.2133], ["O", "8j", 0.024, 0.2584, 0.2842]], "relaxed_in": "r²SCAN", "starting_structure": "a calculated one from the Materials Project"}, "values": {"has_imaginary_modes": null, "highest_frequency_cm-1": 782, "optical_frequencies_at_gamma_cm-1": [41, 50, 133, 135, 138, 138, 145, 161, 164, 265, 279, 302, 318, 321, 324, 386, 390, 396, 417, 424, 435, 598, 600, 682, 686, 691, 773], "highest_longitudinal_frequency_at_gamma_cm-1": 774, "frequencies_at_zone_boundary_cm-1": {"q = (1, 0, 0)": [-10, 96, 113, 119, 126, 133, 147, 161, 168, 191, 213, 252, 268, 290, 309, 310, 317, 319, 370, 392, 421, 436, 457, 493, 599, 684, 690, 696, 732, 760], "q = (1/2, 1/2, 1/2)": [79, 102, 108, 110, 114, 120, 153, 154, 185, 192, 232, 238, 277, 279, 296, 301, 321, 334, 377, 381, 425, 427, 457, 496, 602, 687, 688, 695, 734, 759], "q = (0, 0, 1/2)": [80, 93, 96, 113, 124, 125, 139, 150, 163, 172, 201, 207, 243, 304, 325, 327, 336, 337, 382, 384, 393, 404, 475, 477, 643, 649, 652, 656, 768, 782], "q = (1, 0, 1/2)": [83, 95, 107, 113, 121, 123, 131, 144, 165, 168, 203, 214, 241, 312, 324, 328, 328, 332, 377, 389, 397, 407, 474, 477, 643, 648, 650, 657, 768, 782], "q = (1/2, 1/2, 0)": [86, 100, 100, 118, 123, 131, 154, 154, 169, 172, 198, 204, 272, 302, 315, 326, 328, 330, 385, 396, 398, 414, 462, 464, 646, 650, 654, 657, 766, 781]}, "dispersion_cm-1": {"(ζ, 0, 0)": {"ζ = 0": [0, 0, 0, 41, 50, 133, 135, 138, 138, 161, 164, 187, 265, 279, 304, 318, 324, 370, 386, 396, 417, 424, 435, 474, 598, 600, 682, 691, 771, 773], "ζ = 5/12*": [-37, 67, 89, 102, 116, 126, 134, 139, 142, 161, 175, 212, 271, 289, 306, 319, 324, 340, 378, 391, 421, 435, 438, 481, 597, 629, 681, 690, 756, 774], "ζ = 1/2": [8, 77, 93, 114, 122, 123, 140, 145, 147, 163, 180, 223, 272, 295, 309, 316, 318, 328, 381, 395, 418, 434, 442, 482, 598, 642, 683, 691, 754, 773], "ζ = 1": [-10, 96, 113, 119, 126, 133, 147, 161, 168, 191, 213, 252, 268, 290, 309, 310, 317, 319, 370, 392, 421, 436, 457, 493, 599, 684, 690, 696, 732, 760]}, "(0, ζ, 0)": {"ζ = 0": [0, 0, 0, 41, 50, 133, 135, 138, 145, 161, 164, 187, 265, 280, 302, 321, 324, 370, 390, 396, 417, 424, 435, 466, 598, 600, 686, 691, 768, 773], "ζ = 1/2*": [80, 93, 110, 125, 129, 141, 146, 155, 172, 178, 180, 207, 288, 296, 300, 315, 326, 339, 375, 394, 405, 418, 460, 472, 626, 652, 657, 689, 761, 774], "ζ = 1": [-10, 96, 113, 119, 126, 133, 147, 161, 168, 191, 213, 252, 268, 290, 309, 310, 317, 319, 370, 392, 421, 436, 457, 493, 599, 684, 690, 696, 732, 760]}, "(0, 0, ζ)": {"ζ = 0": [0, 0, 0, 41, 50, 133, 135, 138, 138, 149, 164, 193, 265, 279, 302, 318, 323, 370, 386, 393, 417, 424, 435, 484, 598, 600, 682, 688, 772, 773], "ζ = 1/24*": [-4, 11, 20, 45, 54, 133, 135, 138, 139, 149, 163, 194, 264, 280, 303, 318, 323, 370, 385, 392, 417, 424, 436, 484, 598, 601, 681, 688, 771, 774], "ζ = 1/4*": [50, 62, 97, 100, 117, 128, 135, 136, 145, 152, 161, 204, 257, 292, 319, 325, 325, 355, 373, 383, 413, 420, 451, 484, 614, 617, 673, 680, 768, 779], "ζ = 1/2": [80, 93, 96, 113, 124, 125, 139, 150, 163, 172, 201, 207, 243, 304, 325, 327, 336, 337, 382, 384, 393, 404, 475, 477, 643, 649, 652, 656, 768, 782]}}, "density_of_states": {"bin_width_cm-1": 40, "percent_of_modes": [0, 2, 12, 12, 9, 4, 3, 9, 8, 7, 6, 4, 2, 0, 0, 4, 6, 4, 2, 5], "percent_imaginary": 0.1}, "mean_frequency_cm-1": null, "zero_point_energy_meV_per_atom": null, "vibrational_entropy_J_per_K_mol_atoms": null, "isochoric_heat_capacity_J_per_K_mol_atoms": null}, "ground_state": {"method": "r²SCAN", "program": "our DFT code", "energy_above_hull_meV_per_atom": 0, "magnetic_order": "none"}, "notes_on_the_results": {"notes": ["The force constants are from frozen waves at 6 distinct wavevectors, on a superlattice that is at least 11 Å across. One more wave was calculated, where the interpolation was imaginary.", "It isn't settled whether any mode is imaginary. The lowest calculated mode is 10i cm⁻¹ at the zone-boundary point q = (1, 0, 0). That mode's stiffness is within the calculation's noise of zero. It has 66% of its kinetic energy on O and 34% on Sr. O moves furthest.", "The sums over the modes don't count as values, since they need every mode to be real, which is in doubt. With every imaginary mode taken as a real one of the same size, the sums over the zone give a mean frequency of 341 cm⁻¹, a zero-point energy of 63.4 meV per atom, and at 298 K an entropy of 21.1 and a heat capacity of 19.4 J/(K·mol of atoms). The lowest gap in the spectrum runs from 496 to 597 cm⁻¹.", "The dispersion's lines are in the reciprocal axes of the conventional cell, and run from Γ up to the wave that doubles the primitive cell. A point with * is interpolated, which is least sure for the lowest branches, and can make a real mode imaginary. At ζ = 0 the longitudinal modes have their shift for that direction. A mode with * that lies below the lowest calculated one may be the interpolation's own error. Here the interpolation may well make the lowest modes too soft."]}, "run_times": {"this_property": ["Our DFT code, r²SCAN single point, 86 runs: from 7 s (10 atoms, 4×4×4 k-mesh) to 33 s (20 atoms, 32 k-points) on 4 vCPUs (AMD EPYC), summing to 25 min.", "Our DFT code, r²SCAN single point, 10 runs (40 atoms, 18 k-points): 13 to 17 s each on 16 vCPUs (AMD EPYC), summing to 2.5 min.", "Our DFT code, r²SCAN DFPT permittivity and Born charges with their ground state (10 atoms, 4×4×4 k-mesh, further k-points of its own for the field's response): 15 s on 4 vCPUs (AMD EPYC).", "phonopy, phonon spectrum and thermal properties from given force constants (10 atoms): 4 s on 4 vCPUs (Intel Xeon).", "phonopy, phonon density of states from given force constants (10 atoms): 3 s on 4 vCPUs (Intel Xeon).", "phonopy, phonon dispersion from given force constants (10 atoms): 1 s on 4 vCPUs (Intel Xeon).", "Together these used 2.4 vCPU-hours."]}}